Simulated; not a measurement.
{"formula": "Ce2SeCl2", "space_group": "R-3m", "property": "band gap", "method": {"name": "HSE06, without phonons or spin–orbit coupling", "program": "dft", "known_error": "In our tests HSE06 left no gap in two magnets that are measured to have one of about 1 eV or more."}, "notes": ["The calculation keeps the crystal's symmetry, so it could miss a gap that needs orbitals or charges to order, or atoms to pair.", "The remaining notes are on the crystal's structure and ground state.", "r²SCAN leaves the 4f electron of trivalent Ce at the Fermi level, which can make an insulator a metal. A partly filled 4f shell has several states in r²SCAN, and a calculation can end in one that is up to 0.1 eV per atom above the lowest.", "Without a U, r²SCAN+rVV10 can turn an insulating oxide or halide with moments into a metal.", "r²SCAN+rVV10 can give a metal moments that are too large, or that the real one lacks, and can choose the wrong order."], "caution": "The crystal's structure or ground state is in some doubt; see the notes after the results.", "structure": {"cell": {"a": 4.169, "c": 28.163}, "sites": [["Ce", "6c", 0, 0, 0.3933], ["Se", "3a", 0, 0, 0], ["Cl", "6c", 0, 0, 0.2154]], "relaxed_in": "r²SCAN+rVV10", "starting_structure": "a calculated one, made by putting other elements into a structure from the Materials Project or the Crystallography Open Database and relaxing it with the learned potential PET-OMat"}, "values": {"band_gap_eV": 0.0}, "ground_state": {"method": "r²SCAN+rVV10", "program": "dft", "energy_above_hull_meV_per_atom": 28, "band_gap_eV": 0.0, "magnetic_order": "antiferromagnetic"}, "notes_on_the_results": {"notes": ["The remaining notes are on the crystal's structure and ground state.", "Against the structure on which the magnetic orders were first compared, the lowest one's relaxation strains the crystal by up to 1.4%."]}, "run_times": {"this_property": ["HSE06 single point with band energies (20 atoms, 24 k-points, bands at 12 k-points, spin-polarised): 4.3 h on 32 vCPUs (Intel Xeon).", "PBEsol+U single point, with its SCF unconverged, 2 runs (20 atoms, 6 k-points, spin-polarised): 22 min each on 4 vCPUs (Intel Xeon).", "PBEsol+U single point (20 atoms, 6 k-points, spin-polarised): 15 min on 16 vCPUs (Intel Xeon).", "PBEsol+U single point (20 atoms, 6 k-points, spin-polarised): 1.8 min on 4 vCPUs (Intel Xeon).", "PBEsol+U search for the lowest filling of the orbitals (20 atoms, 6 k-points, spin-polarised, light settings): 4.7 min on 4 vCPUs (Intel Xeon).", "HSE06 single point with band energies, with its SCF unconverged, 2 runs (20 atoms, 24 k-points, bands at 12 k-points, spin-polarised): 9.3 to 16 min each on 32 vCPUs (Intel Xeon).", "Together these used 158 vCPU-hours."]}}